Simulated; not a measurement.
{"formula": "C7H11N3O2S", "space_group": "P-1", "property": "Bader charges", "method": {"name": "r²SCAN+rVV10, with Bader's analysis of the density", "program": "our DFT code", "known_error": "In our tests on over 100 crystals, our DFT code's and VASP's mean charges of an element differed by 0.01 e in the median, and by about 0.3 e at most, in perchlorates, where our DFT code's match a calculation with all the electrons."}, "notes": ["Sites are numbered by element in the order of the structure's list, and are given only where an element's atoms differ by 0.05 e or more.", "A Bader charge is not an oxidation state: in a salt it's usually smaller, and in an alloy it also counts how the atoms share the space.", "Our own script averages the atoms' charges, and gives any maximum of the density on a bond between two like atoms of a non-metal or metalloid to those atoms.", "The remaining notes are on the crystal's structure and ground state.", "In a crystal of molecules, the gap in r²SCAN+rVV10 was typically 35 to 45% narrower than by G₀W₀ in our tests."], "structure": {"cell": {"a": 6.929, "b": 7.306, "c": 9.777, "alpha": 81.76, "beta": 73.12, "gamma": 64.35}, "sites": [["C", "2i", 0.0505, 0.2396, 0.3837], ["C", "2i", 0.1192, 0.2238, 0.2317], ["C", "2i", 0.1529, 0.2066, 0.9502], ["C", "2i", 0.1587, 0.7407, 0.5235], ["C", "2i", 0.2373, 0.2291, 0.4209], ["C", "2i", 0.3555, 0.6852, 0.1383], ["C", "2i", 0.3807, 0.6993, 0.2834], ["H", "2i", 0.0828, 0.1735, 0.8757], ["H", "2i", 0.1354, 0.285, 0.6305], ["H", "2i", 0.1718, 0.3487, 0.9201], ["H", "2i", 0.2269, 0.8263, 0.1113], ["H", "2i", 0.3122, 0.0817, 0.9526], ["H", "2i", 0.3133, 0.5585, 0.135], ["H", "2i", 0.4075, 0.2538, 0.5473], ["H", "2i", 0.4097, 0.8329, 0.2903], ["H", "2i", 0.4513, 0.8039, 0.7131], ["H", "2i", 0.5089, 0.6631, 0.0572], ["H", "2i", 0.5134, 0.5633, 0.3125], ["O", "2i", 0.1735, 0.7199, 0.3859], ["O", "2i", 0.3122, 0.7414, 0.5625], ["N", "2i", 0.2716, 0.2323, 0.5489], ["N", "2i", 0.3254, 0.2042, 0.1794], ["N", "2i", 0.3945, 0.2066, 0.2976], ["S", "2i", 0.0427, 0.7708, 0.8773]], "relaxed_in": "r²SCAN+rVV10", "starting_structure": "a measured one from the Crystallography Open Database"}, "values": {"mean_charges_e": {"C": 0.48, "H": 0.17, "O": -1.21, "N": -0.98, "S": 0.13}, "charges_of_unlike_sites_e": {"C1": 0.03, "C2": 0.42, "C3": -0.15, "C4": 1.57, "C5": 1.09, "C6": -0.02, "C7": 0.42, "H1": 0.06, "H2": 0.46, "H3": 0.06, "H4": 0.02, "H5": 0.1, "H6": 0.03, "H7": 0.49, "H8": 0.04, "H9": 0.5, "H10": 0.06, "H11": 0.06, "O1": -1.15, "O2": -1.26, "N1": -1.29, "N2": -0.75, "N3": -0.9}, "mean_basin_volumes_Å3": {"C": 8.4, "H": 5.1, "O": 14.9, "N": 14.5, "S": 25.2}}, "ground_state": {"method": "r²SCAN+rVV10", "program": "our DFT code", "energy_above_hull_meV_per_atom": 194, "magnetic_order": "none"}, "notes_on_the_results": {"notes": ["The remaining notes are on the crystal's structure and ground state.", "Its volume ends 8% smaller than in the measured structure from which it began. The calculation leaves out thermal and zero-point expansion."]}, "run_times": {"this_property": ["Our DFT code, r²SCAN+rVV10 single point with Bader charges (48 atoms, 120 k-points): 28 s on 16 vCPUs (AMD EPYC)."]}}